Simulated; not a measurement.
{"material": "amorphous Al₂O₃", "defect": "interstitial Br", "method": "These results are calculated by density functional theory, in the hybrid HSE06 unless a key names another functional. The film is modelled by 6 periodic cells, with no surface, which were chosen from 8 for a low energy and a wide gap. First the learned potential PET-MAD-S 1.6 quenched them from the melt at about 60 K/ps, with springs to keep hot anions from pairing. r²SCAN then aged each by keeping whichever of over 100 local disturbances lowered it, and r²SCAN+rVV10 relaxed it to zero stress. Plain r²SCAN then relaxed its atoms once more. Each site is a random hollow of a cell. The film only relaxes about the defect, and isn't melted or annealed with it, so an impurity that was there during growth may be bonded otherwise. The search can move the defect by a bond or more, and to another place at each charge. Our plane-wave PAW DFT code relaxed each charge at fixed volume and spin, first in r²SCAN (500 eV) from distorted starts and from the neighbouring charges' structures, and then in HSE06 (450 eV) from the best of those, at the k-point (¼, ¼, ¼), with Γ too for the band edges. Spin–orbit coupling and zero-point motion are left out. Charged cells have Kumagai and Oba's correction, and vertical levels that of Gake et al., both in our own code, with the film's dielectric constants from perturbation theory in r²SCAN, at Γ in one to three of its cells.", "known_error": "In our tests, mostly on vacancies, H and main-group guests in oxides and nitrides, a site's thermodynamic level in HSE06 moved by 0.05 eV in VASP at the same structures (root mean square), by 0.2 in a cell four times as large, and by 0.2 with 60% more starts, which moved a mean of six sites by 0.1. Most hardly moved, and a few by 1 eV or more. Those starts moved HSE06's vertical levels by 0.4 eV, and formation energies in both HSE06 and r²SCAN by 0.2, apart from two sites in Si₃N₄. Where we compared them, HSE06's gaps of such cells lay from about 1.5 eV under measured ones (SiO₂ and AlN) to about 1 over (Nb₂O₅), so whether a level near an edge is in a real film's gap isn't settled.", "check_against_measurements": "In HSE06, eleven vertical levels in amorphous oxides were 0.9 eV from measured absorption, photoemission and detrapping energies (root mean square), which misses our bar of 0.6, though an absorption also has the attraction that these leave out. The error in a change was 1.2 eV, against 2.1 for predicting none. HSE06's thermodynamic levels in two silicate glasses failed against redox potentials in melts: under 80% of pairs were in order, and changes were worse than predicting none. A melt compensates each charge and these cells don't, and the errors follow the defect's charge, by about 1 eV for each unit.", "definitions": "A level is the Fermi level at which two relaxed charges are equal in energy, whatever barrier lies between them. A vertical level keeps the atoms of its first charge, and has no attraction between electron and hole. Each method's edges are its own highest filled and lowest empty levels of the same cell with nothing added. They can be tail states, and they and the film's own traps can lie on the miscoordinated atoms that a fast quench leaves. U is the level at which a charge gains an electron less that at which it loses one. It is given only at sites where every carrier is on or beside the defect, so its mean needn't be the difference of the mean levels. A carrier counts as spread if under about half of it lies in a sphere of 15 atoms' volume. So small a cell can't hold a shallow, hydrogen-like state. A state with no unpaired electron is spin-restricted. Each method has its own state of each charge, which is the lowest that it found, except that one with a spread carrier has to be 0.7 eV lower to count, and one with a carrier trapped elsewhere 0.5 eV. Charges that weren't tried can be lower, as the film itself can trap further carriers. A bond is any contact within 0.45 Å of the covalent radii's sum that no third atom bridges at over 80°. Formation energies have the Fermi level at the method's own valence edge, and exchange atoms with solid Br₂. They leave out what the glass itself gained, where undoing the defect shows a gain. An atom's spin or share is that in its Voronoi cell.", "charges_tried": ["+1", "0", "−1"], "site": "5 of 6", "place_angstrom": [7.85, 7.29, 4.76], "the_host_cells_atoms_by_number_of_bonds_in_r2scan": {"Al": {"4": 24, "5": 18, "6": 2}, "O": {"2": 4, "3": 58, "4": 4}}, "structure_before_relaxing_made_from_the_r2scan_host": {"lattice_angstrom": [[10.76, 0.053, -0.124], [0.053, 10.451, 0.085], [-0.123, 0.085, 10.452]], "positions_angstrom": {"Al1": [5.57, 2.21, 2.63], "Al2": [6.56, 7.58, 10.44], "Al3": [8.26, 2.24, 7.97], "Al4": [1.29, 0.27, 4.81], "Al5": [3.82, 8.8, 1.04], "Al6": [1.55, 2.89, 6.32], "Al7": [9.18, 9.46, 0.87], "Al8": [4.74, 8.93, 8.48], "Al9": [1.46, 7.59, 5.53], "Al10": [5.71, 5.03, 8.74], "Al11": [4.79, 2.95, 6.31], "Al12": [0.52, 2.79, 3.82], "Al13": [7.01, 4.79, 1.19], "Al14": [9.42, 7.19, 7.05], "Al15": [5.37, 8.27, 4.06], "Al16": [2.75, 3.85, 2.06], "Al17": [10.48, 10.25, 8.64], "Al18": [10.44, 5.08, 5.86], "Al19": [2.83, 6.94, 2.74], "Al20": [4.54, 10.47, 5.92], "Al21": [7.46, 10.22, 8.78], "Al22": [10.41, 4.63, 1.31], "Al23": [8.62, 9.51, 6.16], "Al24": [3.4, 6.16, 10.21], "Al25": [3.14, 4.82, 4.74], "Al26": [3.12, 3.59, 9.37], "Al27": [5.78, 2.25, 10.0], "Al28": [2.93, 1.21, 8.31], "Al29": [8.92, 5.18, 9.27], "Al30": [6.13, 7.31, 6.44], "Al31": [8.54, 0.95, 3.16], "Al32": [6.01, 5.14, 3.85], "Al33": [3.06, 6.56, 7.48], "Al34": [6.32, 10.14, 1.97], "Al35": [1.05, 0.19, 1.58], "Al36": [1.97, 8.87, 8.66], "Al37": [7.49, 4.44, 6.65], "Al38": [0.41, 7.01, 9.93], "Al39": [7.26, 1.35, 5.45], "Al40": [3.32, 0.72, 3.01], "Al41": [8.61, 3.69, 3.66], "Al42": [7.81, 7.52, 2.64], "Al43": [0.09, 2.44, 9.64], "Al44": [0.0, 8.19, 3.4], "O45": [5.49, 1.46, 5.67], "O46": [1.37, 1.04, 3.14], "O47": [6.76, 8.82, 3.2], "O48": [6.01, 1.39, 1.1], "O49": [0.59, 1.65, 5.54], "O50": [2.71, 6.13, 5.79], "O51": [1.42, 7.17, 3.69], "O52": [3.29, 5.27, 3.04], "O53": [8.05, 2.66, 6.27], "O54": [7.42, 4.56, 4.71], "O55": [8.45, 0.11, 4.7], "O56": [7.04, 1.45, 9.08], "O57": [8.14, 3.91, 8.41], "O58": [0.55, 8.76, 9.71], "O59": [2.18, 8.19, 7.05], "O60": [5.66, 6.67, 4.78], "O61": [8.12, 8.06, 0.96], "O62": [2.06, 6.72, 9.09], "O63": [5.58, 8.93, 0.88], "O64": [3.78, 5.03, 8.49], "O65": [10.69, 9.37, 1.88], "O66": [9.83, 6.63, 8.74], "O67": [9.94, 9.14, 7.24], "O68": [5.09, 0.41, 3.1], "O69": [5.96, 3.98, 10.24], "O70": [1.73, 2.61, 9.02], "O71": [7.2, 2.04, 3.66], "O72": [0.63, 9.15, 4.82], "O73": [3.06, 0.19, 4.79], "O74": [4.6, 7.49, 7.51], "O75": [3.69, 2.42, 2.53], "O76": [8.96, 9.92, 9.63], "O77": [0.31, 1.04, 0.32], "O78": [3.44, 9.02, 9.66], "O79": [9.87, 1.58, 8.32], "O80": [6.56, 5.89, 7.41], "O81": [1.49, 0.12, 8.21], "O82": [6.68, 6.2, 2.35], "O83": [2.82, 10.17, 1.64], "O84": [3.09, 4.43, 0.42], "O85": [3.17, 2.38, 6.88], "O86": [5.46, 9.03, 5.64], "O87": [3.96, 8.22, 3.06], "O88": [7.87, 7.94, 6.38], "O89": [8.11, 0.08, 1.75], "O90": [8.69, 4.37, 1.95], "O91": [10.12, 4.03, 10.1], "O92": [0.2, 6.18, 1.0], "O93": [7.58, 5.92, 10.23], "O94": [5.14, 6.53, 10.01], "O95": [4.21, 10.43, 7.67], "O96": [2.98, 7.2, 1.03], "O97": [8.94, 5.47, 6.64], "O98": [10.19, 4.22, 4.36], "O99": [4.72, 4.14, 5.0], "O100": [0.75, 4.2, 7.04], "O101": [7.59, 0.22, 7.0], "O102": [0.03, 6.78, 6.06], "O103": [9.26, 7.51, 3.5], "O104": [5.93, 3.94, 2.46], "O105": [5.82, 3.59, 7.51], "O106": [4.11, 2.1, 9.4], "O107": [0.99, 3.67, 2.22], "O108": [6.44, 8.82, 8.99], "O109": [2.01, 3.51, 4.68], "O110": [9.7, 2.19, 3.15], "Br111": [7.85, 7.29, 4.76]}}, "gap_in_hse06_ev": 5.31, "gap_in_r2scan_ev": 4.22, "levels": [{"charges": "+1/0", "above_valence_edge_in_hse06_ev": 2.48, "below_conduction_edge_in_hse06_ev": 2.84, "above_valence_edge_in_r2scan_ev": 1.52}, {"charges": "0/−1", "above_valence_edge_in_hse06_ev": 0.97, "below_conduction_edge_in_hse06_ev": 4.35, "above_valence_edge_in_r2scan_ev": 0.14}, {"charges": "+1/−1", "above_valence_edge_in_hse06_ev": 1.72, "below_conduction_edge_in_hse06_ev": 3.59, "above_valence_edge_in_r2scan_ev": 0.83}], "vertical_levels": [{"from_charge": "+1", "to_charge": "0", "above_valence_edge_in_hse06_ev": 5.25, "below_conduction_edge_in_hse06_ev": 0.06}, {"from_charge": "0", "to_charge": "+1", "above_valence_edge_in_hse06_ev": -0.25, "below_conduction_edge_in_hse06_ev": 5.56, "notes_on_hse06": ["Here it lies within the valence band."]}, {"from_charge": "0", "to_charge": "−1", "above_valence_edge_in_hse06_ev": 3.82, "below_conduction_edge_in_hse06_ev": 1.49}], "u_by_charge_in_hse06_ev": {"0": -1.51}, "states_in_hse06": [{"charge": "+1", "unpaired_electrons": 0, "carriers": "on or beside the defect", "lowest_of_the_charges_tried_at_fermi_levels": "below 1.72 eV", "formation_energy_in_r2scan_ev": 2.01, "correction_included_in_hse06_ev": 0.54, "bonds_of_the_added_Br": "O at 1.97, O at 2.04, Al at 2.41 Å", "new_bonds_between_anions": ["O54–Br111 at 2.03 Å", "O103–Br111 at 1.97 Å"], "unpaired_electrons_tried_in_either_method": [0, 2], "starts": {"HSE06": 1, "r²SCAN": 25}, "largest_force_ev_per_angstrom": 0.028, "relaxed_positions_of_atoms_that_moved_over_0.15_angstrom": {"Al2": [6.64, 7.44, 10.41], "Al3": [8.26, 2.09, 7.95], "Al7": [9.27, 9.59, 0.77], "Al18": [10.39, 4.97, 5.98], "Al29": [8.98, 5.14, 9.03], "Al32": [5.82, 5.0, 4.06], "Al37": [7.44, 4.34, 6.86], "Al41": [8.61, 3.56, 3.57], "Al42": [7.74, 7.7, 2.35], "Al44": [0.14, 8.29, 3.3], "O48": [6.08, 1.55, 1.09], "O57": [8.11, 3.73, 8.5], "O61": [8.25, 8.17, 0.75], "O63": [5.54, 9.11, 0.81], "O82": [6.63, 6.5, 1.68], "O93": [7.61, 5.86, 9.98], "O94": [5.09, 6.58, 9.86], "O97": [8.95, 5.38, 6.93], "O98": [10.11, 4.05, 4.49], "O103": [9.24, 7.9, 3.33], "O104": [5.98, 4.1, 2.53], "Br111": [8.47, 6.3, 4.18]}}, {"charge": "0", "unpaired_electrons": 1, "carriers": "on or beside the defect", "formation_energy_in_r2scan_ev": 3.53, "bonds_of_the_added_Br": "O at 2.28, Al at 2.35 Å", "atoms_with_most_spin": [{"atom": "O103", "spin": 0.47, "from_the_added_atom_angstrom": 2.3, "bonds": "Al at 1.75, Al at 1.87, Br at 2.28 Å"}, {"atom": "Br111", "spin": 0.38}], "unpaired_electrons_tried_in_either_method": [1], "starts": {"HSE06": 2, "r²SCAN": 24}, "largest_force_ev_per_angstrom": 0.015, "relaxed_positions_of_atoms_that_moved_over_0.15_angstrom": {"Al2": [6.64, 7.47, 10.53], "Al7": [9.27, 9.61, 0.81], "Al18": [10.4, 4.99, 6.0], "Al29": [8.95, 5.17, 9.04], "Al32": [5.92, 4.99, 4.1], "Al34": [6.29, 10.28, 1.89], "Al42": [7.8, 7.75, 2.51], "Al44": [0.06, 8.43, 3.43], "O47": [6.66, 8.92, 3.1], "O48": [6.05, 1.56, 1.08], "O57": [8.06, 3.79, 8.49], "O61": [8.27, 8.18, 0.86], "O63": [5.55, 9.1, 0.81], "O68": [5.13, 0.57, 3.07], "O82": [6.68, 6.52, 1.8], "O90": [8.63, 4.22, 1.89], "O93": [7.62, 5.89, 10.05], "O97": [8.96, 5.39, 6.92], "O98": [10.09, 4.01, 4.57], "O103": [9.1, 8.53, 3.61], "O104": [5.96, 4.13, 2.54], "Br111": [9.4, 6.28, 3.4]}}, {"charge": "−1", "unpaired_electrons": 0, "lowest_of_the_charges_tried_at_fermi_levels": "above 1.72 eV", "formation_energy_in_r2scan_ev": 3.67, "correction_included_in_hse06_ev": -0.18, "bonds_of_the_added_Br": "Al at 2.29, Al at 2.42 Å", "unpaired_electrons_tried_in_either_method": [0], "starts": {"HSE06": 1, "r²SCAN": 20}, "largest_force_ev_per_angstrom": 0.027, "relaxed_positions_of_atoms_that_moved_over_0.15_angstrom": {"Al2": [6.64, 7.27, 10.29], "Al3": [8.24, 2.03, 7.95], "Al5": [3.64, 9.03, 0.89], "Al14": [9.53, 7.28, 7.23], "Al29": [9.01, 5.11, 9.01], "Al31": [8.79, 0.79, 3.11], "Al32": [5.96, 4.98, 4.15], "Al34": [6.21, 10.34, 1.96], "Al35": [0.92, 0.51, 1.81], "Al36": [1.97, 8.71, 8.54], "Al37": [7.53, 4.31, 6.76], "Al38": [-0.01, 7.34, 10.44], "Al40": [3.32, 0.85, 3.08], "Al42": [7.38, 7.64, 2.3], "Al44": [0.1, 8.47, 3.16], "O46": [1.48, 1.24, 3.33], "O47": [6.54, 8.88, 3.1], "O48": [6.01, 1.61, 1.14], "O51": [1.28, 7.2, 3.59], "O54": [7.48, 4.53, 4.85], "O57": [8.14, 3.7, 8.44], "O59": [2.24, 8.21, 6.87], "O60": [5.8, 6.66, 4.71], "O61": [7.96, 8.18, 0.77], "O62": [2.31, 6.85, 8.93], "O63": [5.32, 9.35, 0.87], "O64": [3.77, 4.89, 8.24], "O65": [10.31, 10.23, 2.58], "O66": [9.81, 6.76, 8.93], "O68": [5.08, 0.61, 3.16], "O78": [3.39, 9.13, 9.56], "O82": [6.44, 6.39, 1.62], "O83": [2.63, 10.23, 1.78], "O87": [3.76, 8.19, 3.4], "O92": [0.46, 5.9, 0.98], "O93": [7.67, 5.78, 10.05], "O94": [5.08, 6.5, 9.77], "O96": [3.07, 7.32, 1.05], "O97": [9.03, 5.43, 7.01], "O101": [7.67, 0.23, 7.13], "O103": [10.5, 8.36, 1.28], "O104": [6.01, 4.11, 2.59], "Br111": [9.04, 7.11, 3.77]}}]}